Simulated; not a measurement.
{"film": "WSi2", "face": "tetragonal WSi₂(112)", "precursor": "WO2Cl2", "co_reactants": ["SiH3N(CH3)2"], "about": "A calculated cycle of thermal atomic layer deposition (ALD), in growth on one face of the film itself, so it says nothing of nucleation on another material. Its values are calculated, and use a measurement only where they say so. The precursor and the process may never have been tried, and volatility wasn't calculated. * marks an adsorbed species, (g) a gas and (s) a solid. Formulas show which atoms are joined, and no multiple bonds.", "caveat": "In rev-vdW-DF2's tests of this slab with Cl, CO and an adatom, a finer k-mesh than the energies' moved an energy of adsorption by up to 0.005 eV (0.3%), a wider cell (where the site was the same) by 0.04 eV (2.4%), and more held layers by 0.09 eV (5.5%), where the percentages are of those energies' mean size. Its outer atoms shift off their symmetric places, in patterns that lie within 0.02 eV a cell of one another. The film is taken to be this form of the crystal, though it may grow in another, or be amorphous.", "series": ["Thermal ALD on tetragonal WSi₂(112) with SiH3N(CH3)2, in which the metal's precursor changes", "Thermal ALD on tetragonal WSi₂(112) from WO2Cl2, in which the co-reactant changes", "Thermal ALD from WO2Cl2 and SiH3N(CH3)2, in which the film or its face changes"], "conditions": "WO2Cl2 at 10 Pa for 2 s, then SiH3N(CH3)2 at 100 Pa for 10 s, each followed by 5 s in vacuum.", "method": {"slab": "The slab was cut from the crystal at rev-vdW-DF2's lattice (a = 3.226, c = 7.858 Å), and is 8.4 Å thick, with its lowest 57% of atoms held and Si outermost. In rev-vdW-DF2 it had the lowest surface energy of 19 endings of 9 low-index faces that aren't polar, each in its smallest cell, at chemical potentials midway between those of the film's equilibria with its two neighbouring solids.", "dft": "Plane-wave PAW DFT in our DFT code. Each adsorbed fragment and each step was calculated alone on a slab about 11 to 14 Å wide. Learned potentials proposed poses and paths, and rev-vdW-DF2 gave the structures and the adsorbates' harmonic vibrations. r²SCAN+rVV10, optB88-vdW and RPBE are single points on those. optB88-vdW is close kin to rev-vdW-DF2, so their agreement shows little. RPBE has no dispersion, and can leave a molecule unbound on those structures, which acts as a false barrier to its landing, so its kinetics means little for bulky precursors.", "network": "The steps were listed by rule: the loss of each ligand, the scissions of small fragments, chosen transfers of H and of ligands, and the ways to volatile products. A step outside that list may be faster. A metal complex or silane that any of our cycles doses is taken only in the pose in which it lands, even where a step makes it on the face. Some have a form that is lower by 0.2 to about 2 eV, so such a step can be far too slow. A larger ligand breaks down only by the one or two routes that a rough search with the learned potential PET-MAD found easiest, and takes H in one order. That choice matters: for one Ru precursor, adding other cycles' carbon fragments cut the growth 7 to 600 times, and the precursor's own deposition thousands of times.", "rates": "Harmonic transition-state theory, on the adsorbates' own modes less a saddle's lowest, with those under 50 cm⁻¹ raised to that, and ideal gases with their full entropy. There's no tunnelling, and equivalent paths count once. Diffusion and a molecule's landing in its adsorbed state are assumed to have no barrier. An atom joins or leaves a solid, with no barrier, as a bare adatom. On a flat face a lone one usually lies well above the solid, so the last ligand may leave more easily at a real step or island. A metal atom can also do so with one of the face's O, as at a kink, and in a further run with one halogen. Either can give etching, which may or may not be real. Where DFT's layers of a compound film's own elements, or of Al or Zn, gather into islands, atoms also pass straight between those and the solids, which can speed etching as well as growth, though a step's values are a lone adatom's. Other atoms first have to leave theirs.", "simulation": "Our own mean-field rate equations, with 15 sites a nm² and nothing fitted to measurements, ran from the clean face for up to 100 cycles. Residues can go on building up for thousands, so even a growth that isn't marked as still changing may later fall, or stop. By-products never return, one with a metal, Si or B but no C or H leaves no faster than its vapour pressure in that functional allows (where it isn't also a reactant, and the calculated solids and 100 Pa of O2 can make it up; RPBE's is often many powers of ten above the others', and can give false etching), and the face keeps its structure. In a cycle, residues stay on top and block the face, and a solid that their chemical potentials favour is only noted. The precursor was also run by itself, on the steps that all its cycles on this face share, and once more with its metal's carbides, nitrides, oxides and phosphides free to grow and one atomic layer of the film within reach. Any carbon of its own can also become graphite, with no barrier, in a third such run, and in no other. In those three its own O, and its N except on a nitride, are crowded as its other fragments are. No other solid has a surface of its own, so the model can miss the growth of an oxide that ends a real window. The cycles ended sooner only where they repeated exactly, or were very slow to integrate. Any others are marked as still changing if their deposit varied by over 5% plus 0.005 atoms a nm² in the last 30, unless they swing. A swing's mean can depend on the time steps. The metal and each calculated compound of the film's two elements can grow, with no barrier to nucleation or to mixing, though a bare metal atom reaches a compound only through its pure solid, and one atomic layer of the earlier film can react in each cycle, or in the whole of a reactant's run by itself. Many windows rest on that depth. Si or B that nothing takes up stays adsorbed, so its dose limits itself by assumption. Bare foreign adatoms that are under 1e-20 a site name no solid, unless the face also holds islands of them, or bare carbon chains.", "crowding": "A fragment's binding weakens as in DFT's layers of it, or of one with the same two or more atoms other than H, and steeply beyond the densest, which a small cell can make too sharp for a large ligand. Any other, and NH3, is raised by the layer's spreading pressure times its van der Waals footprint, and if it's volatile by at most its binding. Any attraction in DFT's layers is left out, unless single atoms gather into islands. A gas with a calculated vapour pressure counts as volatile above 1e-4 Pa, a sharp switch that can itself start or stop the growth. Only this cycle's own layers lend their curves, so another cycle on this face may crowd the same fragment differently. A molecule that may lie on top of the layer takes almost no room, so one that evaporates slowly can pile up past a layer. A metal complex's saddle is raised as its reactants are, and any other by the mean of its two sides. There are no hydrogen bonds between unlike species, so NH3 and H2O are hindered too much. In 5678 of our rev-vdW-DF2 calculations of a fragment or a saddle in a layer of another, made after this rule was chosen, the mean rise was 0.52 eV, and 0.80 eV by this rule, whose mean error was 0.50 eV (77% of the rises' mean size). 40% of those layers were of O, CO, Cl or F, and 75% on pure metals. A full layer can jam, since a step's products need their whole size in it, which can give a false lack of growth. Growth can be very sensitive to those sizes: making one residue 7% smaller cut one cycle's a hundredfold, and giving fragments that differ only in H their own sizes, in place of one, moved some onsets by over 200 K, in several functionals alike. The model also assumes that H crowds only H, that bare metal atoms crowd only each other, that a co-reactant's own O, N, halogen, Si, B, Al or Zn species crowd only each other (but for O beside a halide or oxide precursor), and that all the rest crowd each other. In DFT's layers those groups do crowd each other. The assumption stands in for a real layer's defects and for reactions on top of it, so the groups' amounts can add up to more than a real face holds. One further run has a single group. Where a layer was calculated in two cells, and its lone fragment binds more strongly in the wider one than in the narrower, that gain is left out, as is any smaller repulsion."}, "checks_against_measurements": ["This model missed our pass mark against published processes (70% of each outcome right, and temperatures within 50 K, better than guessing their median and 75% in order). So did an earlier version, whose cases guided its changes. It ran at its own doses, on flat faces, and is fitted to no case, but wasn't built blind to any. Growth counted, self-limited or not, at any temperature that the paper tried, unless one foreign solid stayed favoured. The figures are rev-vdW-DF2's. Its new cases are too few for a pass. Of 6 processes that grew the metal, it grew it in 3, but all of those are just old cases with one more dose. In 6 that grew an oxide or a nitride, it grew no metal, but nothing else either. For 7 precursors, its temperatures of decomposition were a mean 219 K from the published ones (42% of the absolute temperature; +162 K with its sign), or 120 K (23%; +40 K) if their carbon can become graphite, against 85 K for guessing their median. Many of the published ones are only upper bounds, and one is disputed. On the old cases, which are no test of the changes, it grew the metal in 19 of the 24 that did (RPBE in 4, and rev-vdW-DF2 in 2 if every adsorbate crowds every other), and wrongly in 3 of the 11 that didn't. It was off by 78 K (16%; +58 K) in 18 lowest reported temperatures of growth, against 47 K for guessing, and by 267 K (50%; +255 K) in 8 of decomposition, or 126 K (24%; +37 K) with graphite, against 86 K. Temperatures outside 50 to 650 °C count as those ends, and without graphite 9 of the 15 precursors didn't decompose below 650 °C. Most of the processes that grew the metal burn the ligands of Ru, Rh or Ir, and none confirms the model's growth from a chloride, or of a silicide or an aluminide.", "Against the tabulated enthalpies of 26 whole reactions of 12 precursors (halides, carbonyls and RuO₄), for each molecule of precursor, the mean absolute error was 1.57 eV (47% of the mean size) in rev-vdW-DF2, 1.59 (47%) in r²SCAN+rVV10, 1.94 (57%) in optB88-vdW and 1.76 (52%) in RPBE. Every one was too far uphill in every method, so the methods' spread doesn't show this error. VASP repeated three of them in all but RPBE, and was a further 0.05 to 0.36 eV uphill (2% to 13% of the error). In rev-vdW-DF2, 93 differences between them of over 0.3 eV (5.1 on average) were 15% off, and 95% had the right sign. So rev-vdW-DF2 missed our pass mark (0.5 eV and 15%). For 3 that burn two precursors' ligands, the mean absolute error was 5.53 eV (8.9% of the mean size) in rev-vdW-DF2, 4.46 (7.1%) in r²SCAN+rVV10, 5.67 (9.1%) in optB88-vdW and 4.88 (7.8%) in RPBE. So rev-vdW-DF2 missed our pass mark (the same).", "Against 15 barriers of small molecules on Ru, Rh, Ir and NiAl, derived from measurements (three are those of functionals that match molecular beams, one of them RPBE), the mean absolute error was 0.41 eV (46% of the mean size) in rev-vdW-DF2, 0.50 (55%) in r²SCAN+rVV10, 0.35 (39%) in optB88-vdW and 0.16 (18%) in RPBE. On average rev-vdW-DF2 put the 7 from the gas 0.56 eV (77%) too low, the 5 splittings on the surface 0.29 eV (31%) too low and the 3 recombinations 0.28 eV (22%) too high. In rev-vdW-DF2, 29 differences between them of over 0.2 eV (0.87 on average) were 58% off, and 86% had the right sign. So rev-vdW-DF2 missed our pass mark (0.2 eV and 25%, with differences under 50% off and 85% right in sign). RPBE met it. Trends between faces are barely tested. No measured case had a halogen, a precursor or a large ligand, or was on Mo or a silicide.", "Against 9 binding energies of H, O and small molecules on Ru, Rh and Ir, derived from measurements, the mean absolute error was 0.33 eV (29% of the mean size) in rev-vdW-DF2, 0.49 (43%) in r²SCAN+rVV10, 0.33 (29%) in optB88-vdW and 0.29 (25%) in RPBE. In rev-vdW-DF2, all of them were too strong. RPBE's error is mostly that of NH₃ and two alkanes, which it binds too weakly or not at all. In rev-vdW-DF2, 7 differences between them of over 0.2 eV (0.61 on average) were 25% off, and 100% had the right sign. So rev-vdW-DF2 missed our pass mark (0.2 eV and 25%, with differences under 50% off and 85% right in sign). Trends between faces are barely tested. No measured case had a halogen, a precursor or a large ligand, or was on Mo or a compound."], "this_network": {"fragments": 101, "steps": {"with a saddle": 168, "with no saddle on their lowest proposed path": 4, "with an estimated top": 2, "dropped, since a fragment of theirs falls apart by itself": 2}, "layers": 22}, "how_steps_are_given": "Each functional's list is the reaction energy and the barrier (electronic, in eV), and log10 of the rate constant per second at 200, 300 and 400 °C. All are for the bare face, and count from reactants that lie apart, so crowding changes them. A rate is the constant times each reactant's coverage, and a landing's is for one site at its dose's pressure. The bonds and the prefactor are rev-vdW-DF2's, and the prefactor goes with the electronic barrier at 300 °C. The lists of fastest steps rank only scissions, chosen transfers and desorption, and not additions or most other reverse steps, which may be faster.", "cycle": {"simulation": "rev-vdW-DF2's at 575 °C", "outcome": "self-limited growth, with solid SiO2 favoured", "its last cycle's balance for each W atom, to two figures, without traces but with side reactions, which an endless supply of gas can make huge": "WO2Cl2(g) + 5 SiH3N(CH3)2(g) → WSi2(s) + 5 CH3NCH2(g) + SiCl2(g) + 2 SiO(g) + 10 H2(g)", "route": "One closed route along that cycle's net flows, for one unit of WSi2. Others run beside it, so its net reaction needn't be the balance.", "net": {"reaction": "WO2Cl2(g) + 5 SiH3N(CH3)2(g) → WSi2(s) + 5 CH3NCH2(g) + SiCl2(g) + 2 SiO(g) + 10 H2(g)", "electronic energy, and free energy at 200, 300 and 400 °C with each gas at 1 bar, in eV": {"rev-vdW-DF2": [9.27, 0.77, -0.73, -2.25], "r²SCAN+rVV10": [10.98, 2.48, 0.97, -0.54], "optB88-vdW": [9.78, 1.28, -0.23, -1.74], "RPBE": [8.64, 0.14, -1.37, -2.88]}, "agreement": "The functionals disagree on the sign at 300 °C, where they differ by up to 2.34 eV, or 284% of its mean size.", "by_other_methods": {"about": "Enthalpy at 298 K, partly from measurement. The gases and the solid's free atoms are in each method, in Gaussians, with rev-vdW-DF2's vibrations. The atoms condense by their elements' measured enthalpies of sublimation (CRC Handbook, 2000), and a compound forms from its elements in rev-vdW-DF2. It has no spin–orbit coupling, whose lowering of a heavy atom would put deposition further downhill. No rate or simulation uses it. Against the tabulated enthalpies of 12 reductions of gaseous halides and oxides by H₂, the mean absolute error was 0.46 eV (20% of the mean size) in ωB97M-V, 0.55 (23%) in ωB97M(2) and 0.35 (15%) in CCSD(T). So ωB97M-V missed our pass mark (0.5 eV and 15%). On the 26 reactions by which the slabs' methods were checked, the mean absolute error was 0.72 eV (21% of the mean size) in ωB97M-V, 0.85 (25%) in ωB97M(2) and 0.32 (9.4%) in CCSD(T). On the 3 that burn ligands, the mean absolute error was 1.68 eV (2.7% of the mean size) in ωB97M-V, 1.68 (2.7%) in ωB97M(2) and 0.32 (2.1%) in CCSD(T) (on the 1 that gave a value). No scored case had Rh or Ir.", "enthalpy_at_25_°C_eV": {"CCSD(T)": 8.22, "ωB97M-V": 8.03, "ωB97M(2)": 8.95}}}, "doses": [{"dose": "WO2Cl2", "sum": "WO2Cl2(g) + 3 Si* → WSi2(s) + SiCl2(g) + 2 O*", "steps": [{"step": "WO2Cl2(g) → WO2Cl2*", "rev-vdW-DF2": [-2.94, 0.0, 3.7, 3.6, 3.6], "r²SCAN+rVV10": [-3.32, 0.0, 3.7, 3.6, 3.6], "optB88-vdW": [-2.98, 0.0, 3.7, 3.6, 3.6], "RPBE": [-1.45, 0.0, 3.7, 3.6, 3.6]}, {"step": "WO2Cl2* → WO2Cl* + Cl*", "rev-vdW-DF2": [-0.85, 4.9, 6.3, 7.3], "r²SCAN+rVV10": [-1.03, 0.78, 4.6, 6.1, 7.1], "optB88-vdW": [-0.77, 0.74, 5.0, 6.4, 7.4], "RPBE": [-1.07, 0.47, 7.9, 8.8, 9.4], "bonds_at_the_saddle": "W–Cl 4.03 Å", "log10_prefactor": 13.0}, {"step": "WO2Cl* → WO2* + Cl*", "rev-vdW-DF2": [-0.09, 0.35, 8.5, 9.1, 9.6], "r²SCAN+rVV10": [-0.09, 0.41, 7.8, 8.6, 9.1], "optB88-vdW": [-0.08, 0.27, 9.3, 9.8, 10.1], "RPBE": [-0.17, 0.43, 7.6, 8.4, 9.0], "bonds_at_the_saddle": "W–Cl 2.66 Å", "log10_prefactor": 12.2}, {"step": "WO2* → WO* + O*", "rev-vdW-DF2": [0.23, 1.4, -1.3, 1.3, 3.2], "r²SCAN+rVV10": [0.24, 1.59, -3.3, -0.4, 1.7], "optB88-vdW": [0.2, 1.37, -1.0, 1.6, 3.3], "RPBE": [0.11, 1.36, -0.9, 1.6, 3.4], "bonds_at_the_saddle": "W–O 2.54 Å", "log10_prefactor": 13.6}, {"step": "WO* → W(s) + O*, as at a kink, with no saddle by assumption", "reaction_energy_eV": {"rev-vdW-DF2": -0.54, "r²SCAN+rVV10": -0.7, "optB88-vdW": -0.56, "RPBE": -0.1}}, {"step": "Cl* + Si* → SiCl*", "rev-vdW-DF2": [0.58, 0.9, 2.6, 4.3, 5.5], "r²SCAN+rVV10": [0.56, 0.95, 2.1, 3.9, 5.1], "optB88-vdW": [0.51, 0.86, 3.1, 4.7, 5.8], "RPBE": [0.59, 0.98, 1.8, 3.6, 4.9], "bonds_at_the_saddle": "Si–Cl 2.27 Å", "log10_prefactor": 12.2}, {"step": "SiCl* + Cl* → SiCl2*", "rev-vdW-DF2": [0.26, 0.55, 6.5, 7.6, 8.3], "r²SCAN+rVV10": [0.29, 0.65, 5.5, 6.7, 7.5], "optB88-vdW": [0.25, 0.57, 6.3, 7.4, 8.1], "RPBE": [0.37, 0.7, 5.0, 6.3, 7.2], "bonds_at_the_saddle": "Cl–Si 2.30 Å", "log10_prefactor": 12.4}, {"step": "SiCl2* → SiCl2(g)", "rev-vdW-DF2": [2.21, 2.21, -5.4, -1.5, 1.2], "r²SCAN+rVV10": [2.61, 2.61, -9.7, -5.1, -1.8], "optB88-vdW": [2.17, 2.17, -5.0, -1.2, 1.4], "RPBE": [1.48, 1.48, 2.4, 4.9, 6.7], "log10_prefactor": 17.9}, {"step": "1/2 W(s) + Si* → 1/2 WSi2(s)", "times": "2", "reaction_energy_eV": {"rev-vdW-DF2": -0.52, "r²SCAN+rVV10": -0.62, "optB88-vdW": -0.48, "RPBE": -0.51}}]}, {"dose": "SiH3N(CH3)2", "sum": "5 SiH3N(CH3)2(g) + 2 O* → 5 CH3NCH2(g) + 2 SiO(g) + 10 H2(g) + 3 Si*", "steps": [{"step": "SiH3N(CH3)2(g) → SiH3N(CH3)2*", "times": "5", "rev-vdW-DF2": [-1.31, 0.0, 5.0, 4.9, 4.9], "r²SCAN+rVV10": [-1.43, 0.0, 5.0, 4.9, 4.9], "optB88-vdW": [-1.33, 0.0, 5.0, 4.9, 4.9], "RPBE": [-0.24, 0.0, 1.5, 1.3, 1.2]}, {"step": "SiH3N(CH3)2* → SiH2N(CH3)2* + H*", "times": "5", "rev-vdW-DF2": [-1.08, 0.35, 8.9, 9.4, 9.7], "r²SCAN+rVV10": [-1.2, 0.39, 8.4, 9.0, 9.4], "optB88-vdW": [-1.0, 0.41, 8.2, 8.8, 9.2], "RPBE": [-1.12, 0.39, 8.5, 9.1, 9.5], "bonds_at_the_saddle": "Si–H 1.71 Å", "log10_prefactor": 12.4}, {"step": "SiH2N(CH3)2* → SiHN(CH3)2* + H*", "times": "5", "rev-vdW-DF2": [-0.09, 0.53, 8.1, 9.0, 9.6], "r²SCAN+rVV10": [-0.24, 0.51, 8.4, 9.2, 9.8], "optB88-vdW": [0.0, 0.59, 7.5, 8.5, 9.2], "RPBE": [-0.12, 0.53, 8.1, 9.0, 9.7], "bonds_at_the_saddle": "Si–H 2.06 Å", "log10_prefactor": 13.7}, {"step": "SiHN(CH3)2* → N(CH3)2* + SiH*", "times": "5", "rev-vdW-DF2": [-0.02, 0.07, 12.4, 12.6, 12.6], "r²SCAN+rVV10": [-0.01, 0.11, 12.1, 12.2, 12.4], "optB88-vdW": [-0.14, 0.06, 12.5, 12.6, 12.7], "RPBE": [-0.23, 0.0, 13.0, 13.1, 13.1], "bonds_at_the_saddle": "N–Si 2.49 Å", "log10_prefactor": 13.2}, {"step": "N(CH3)2* → CH3NCH2* + H*", "times": "5", "rev-vdW-DF2": [0.25, 1.16, 1.3, 3.2, 4.6], "r²SCAN+rVV10": [0.22, 1.2, 0.9, 2.9, 4.3], "optB88-vdW": [0.2, 1.19, 1.0, 3.0, 4.3], "RPBE": [0.4, 1.34, -0.6, 1.6, 3.2], "bonds_at_the_saddle": "C–H 1.75 Å", "log10_prefactor": 13.4}, {"step": "CH3NCH2* → CH3NCH2(g)", "times": "5", "rev-vdW-DF2": [1.72, 1.72, 0.4, 3.4, 5.5], "r²SCAN+rVV10": [1.87, 1.87, -1.3, 2.0, 4.3], "optB88-vdW": [1.79, 1.79, -0.3, 2.8, 5.0], "RPBE": [0.93, 0.93, 8.8, 10.3, 11.4], "log10_prefactor": 18.5}, {"step": "SiH* → Si* + H*", "times": "5", "rev-vdW-DF2": [-0.42, 0.31, 10.1, 10.7, 11.0], "r²SCAN+rVV10": [-0.38, 0.47, 8.4, 9.3, 9.8], "optB88-vdW": [-0.35, 0.35, 9.7, 10.3, 10.7], "RPBE": [-0.48, 0.28, 10.4, 10.9, 11.2], "bonds_at_the_saddle": "Si–H 2.09 Å", "log10_prefactor": 13.4}, {"step": "Si* + O* → SiO*", "times": "2", "rev-vdW-DF2": [-0.03, 0.36, 9.0, 9.6, 10.1], "r²SCAN+rVV10": [0.07, 0.41, 8.4, 9.2, 9.7], "optB88-vdW": [-0.04, 0.38, 8.8, 9.5, 10.0], "RPBE": [-0.12, 0.35, 9.1, 9.7, 10.2], "bonds_at_the_saddle": "O–Si 2.49 Å", "log10_prefactor": 12.8}, {"step": "SiO* → SiO(g)", "times": "2", "rev-vdW-DF2": [2.45, 2.45, -9.0, -4.6, -1.5], "r²SCAN+rVV10": [2.81, 2.81, -12.9, -7.8, -4.3], "optB88-vdW": [2.32, 2.32, -7.6, -3.5, -0.6], "RPBE": [1.97, 1.97, -3.9, -0.4, 2.0], "log10_prefactor": 16.9}, {"step": "2 H* → H2*", "times": "10", "rev-vdW-DF2": [1.08, 1.73, -4.5, -1.4, 0.8], "r²SCAN+rVV10": [1.31, 1.92, -6.5, -3.0, -0.6], "optB88-vdW": [1.08, 1.8, -5.2, -2.0, 0.3], "RPBE": [1.06, 1.8, -5.1, -1.9, 0.3], "bonds_at_the_saddle": "H–H 0.95 Å", "log10_prefactor": 13.8}, {"step": "H2* → H2(g)", "times": "10", "rev-vdW-DF2": [0.06, 0.06, 11.3, 11.2, 11.2], "r²SCAN+rVV10": [0.06, 0.06, 11.4, 11.3, 11.2], "optB88-vdW": [0.08, 0.08, 11.1, 11.1, 11.1], "RPBE": [-0.02, 0.0, 12.2, 12.0, 11.8], "log10_prefactor": 11.8}]}]}, "competing_reactions": {"fastest_steps_of_each_reactant_and_ligand": {"WO2Cl2*": [{"step": "WO2Cl2* + Si* → WO2Cl* + SiCl*", "rev-vdW-DF2": [-0.27, 0.75, 4.9, 6.3, 7.3], "r²SCAN+rVV10": [-0.47, 0.77, 4.7, 6.1, 7.1], "optB88-vdW": [-0.26, 0.77, 4.8, 6.2, 7.2], "RPBE": [-0.48, 0.7, 5.4, 6.7, 7.6], "bonds_at_the_saddle": "W–Cl 2.54 Å, Cl–Si 2.62 Å", "log10_prefactor": 12.9}, {"step": "WO2Cl2* → WO2Cl* + Cl*", "values": "as above"}, {"step": "WO2Cl2* → WOCl2* + O*", "rev-vdW-DF2": [0.21, 1.09, 1.3, 3.3, 4.8], "r²SCAN+rVV10": [-0.05, 1.17, 0.5, 2.7, 4.2], "optB88-vdW": [0.29, 1.03, 2.0, 3.9, 5.2], "RPBE": [0.36, 1.17, 0.4, 2.6, 4.1], "bonds_at_the_saddle": "W–O 3.08 Å", "log10_prefactor": 12.9}, {"step": "WO2Cl2* → WO2Cl2(g)", "rev-vdW-DF2": [2.94, 2.94, -12.4, -7.1, -3.4], "r²SCAN+rVV10": [3.32, 3.32, -16.5, -10.5, -6.3], "optB88-vdW": [2.98, 2.98, -12.8, -7.4, -3.7], "RPBE": [1.45, 1.45, 3.5, 6.0, 7.7], "log10_prefactor": 18.8}], "SiH3N(CH3)2*": [{"step": "SiH3N(CH3)2* → SiH2N(CH3)2* + H*", "values": "as above"}, {"step": "SiH3N(CH3)2* → N(CH3)2* + SiH3*", "rev-vdW-DF2": [-0.57, 0.61, 6.3, 7.4, 8.2], "r²SCAN+rVV10": [-0.62, 0.7, 5.3, 6.6, 7.4], "optB88-vdW": [-0.61, 0.64, 5.9, 7.1, 7.9], "RPBE": [-0.98, 0.63, 6.1, 7.2, 8.0], "bonds_at_the_saddle": "N–Si 2.19 Å", "log10_prefactor": 12.7}, {"step": "SiH3N(CH3)2* → SiH3N(CH3)2(g)", "rev-vdW-DF2": [1.31, 1.31, 5.0, 7.2, 8.7], "r²SCAN+rVV10": [1.43, 1.43, 3.8, 6.2, 7.9], "optB88-vdW": [1.33, 1.33, 4.8, 7.0, 8.6], "RPBE": [0.24, 0.24, 13.0, 13.1, 13.1], "log10_prefactor": 18.8}]}, "the_precursor_alone": {"about": "One dose and purge of the precursor on the clean face at 400 °C, in rev-vdW-DF2's simulation.", "gases_given_off_less_taken_up_per_nm2": {"WO2Cl2(g)": -7.1, "SiCl2(g)": 7.1, "SiCl4(g)": 0.0069}, "left_on_each_nm2": {"O*": 14, "SiO*": 0.38}, "one_of_its_routes": "1/2 WSi2(s) + WO2Cl2(g) → 3/2 W(s) + SiCl2(g) + 2 O*", "steps": [{"step": "WO2Cl2(g) → WO2Cl2*", "values": "as above"}, {"step": "WO2Cl2* → WO2Cl* + Cl*", "values": "as above"}, {"step": "WO2Cl* → WOCl* + O*", "rev-vdW-DF2": [0.05, 1.12, 1.0, 3.1, 4.5], "r²SCAN+rVV10": [-0.05, 1.34, -1.3, 1.2, 2.9], "optB88-vdW": [0.03, 1.1, 1.2, 3.3, 4.7], "RPBE": [0.09, 1.24, -0.3, 2.0, 3.6], "bonds_at_the_saddle": "W–O 2.33 Å", "log10_prefactor": 12.9}, {"step": "WOCl* → WO* + Cl*", "rev-vdW-DF2": [0.09, 0.54, 6.5, 7.5, 8.2], "r²SCAN+rVV10": [0.19, 0.59, 6.0, 7.1, 7.9], "optB88-vdW": [0.1, 0.56, 6.4, 7.4, 8.1], "RPBE": [-0.16, 0.54, 6.6, 7.6, 8.3], "bonds_at_the_saddle": "W–Cl 3.04 Å", "log10_prefactor": 12.3}, {"step": "WO* → W(s) + O*, as at a kink, with no saddle by assumption", "values": "as above"}, {"step": "1/2 WSi2(s) → 1/2 W(s) + Si*", "reaction_energy_eV": {"rev-vdW-DF2": 0.52, "r²SCAN+rVV10": 0.62, "optB88-vdW": 0.48, "RPBE": 0.51}}, {"step": "Cl* + Si* → SiCl*", "values": "as above"}, {"step": "SiCl* + Cl* → SiCl2*", "values": "as above"}, {"step": "SiCl2* → SiCl2(g)", "values": "as above"}]}, "by_thermodynamics": {"about": "Each reactant's most favourable overall reaction by itself or with the film, whatever its rate, among the calculated solids and this network's gases, by rev-vdW-DF2's free energy at 300 °C.", "WO2Cl2": {"reaction": "3/4 WSi2(s) + WO2Cl2(g) → SiO2(s) + 7/4 W(s) + 1/2 SiCl4(g)", "electronic energy, and free energy at 200, 300 and 400 °C with each gas at 1 bar, in eV": {"rev-vdW-DF2": [-3.83, -3.12, -2.98, -2.85], "r²SCAN+rVV10": [-4.46, -3.75, -3.62, -3.48], "optB88-vdW": [-4.1, -3.38, -3.25, -3.11], "RPBE": [-2.79, -2.08, -1.95, -1.81]}, "agreement": "The functionals agree on the sign at 300 °C, where they differ by up to 1.67 eV, or 57% of its mean size."}, "SiH3N(CH3)2": {"reaction": "7/12 WSi2(s) + SiH3N(CH3)2(g) → 1/4 Si3N4(s) + 17/12 SiC(s) + 7/12 WC(s) + 9/2 H2(g)", "electronic energy, and free energy at 200, 300 and 400 °C with each gas at 1 bar, in eV": {"rev-vdW-DF2": [-1.58, -3.85, -4.18, -4.51], "r²SCAN+rVV10": [-1.62, -3.89, -4.21, -4.55], "optB88-vdW": [-1.8, -4.07, -4.4, -4.74], "RPBE": [-0.4, -2.67, -3.0, -3.33]}, "agreement": "The functionals agree on the sign at 300 °C, where they differ by up to 1.40 eV, or 35% of its mean size."}}, "decomposition_in_the_gas": {"method": "Single points in Gaussian bases in our DFT code, on PBE0-D3(BJ) structures, for the single steps that a search with the learned potential OrbMol-v2 found likeliest. Saddles have transition-state theory's rates, and bonds that break without one a ceiling, from rejoining at every collision. The rates are for 10 Pa of the vapour in 100 Pa of N2, and are forward ones alone, so less is lost where the products rejoin. Surfaces, chains and routes of several steps aren't counted, and can be far faster. Against 5 measured rates of silanes' and aluminium alkyls' eliminations at high pressure, the rates were off by a mean factor of 18.1 in ωB97M-V, 19.8 in PBE0-D3(BJ) and 86.0 in r²SCAN-D4. As free-energy barriers, in ωB97M-V, 8 differences between them of over 0.2 eV (0.68 on average) were 29% off, and 100% had the right sign. So ωB97M-V missed our pass mark (tenfold, with differences under 50% off and 85% right in sign). No transition metal's rate was checked, nor the slowing at low pressure. These rates aren't in the simulation.", "WO2Cl2": {"fastest_at_400_°C": "WO2Cl2 → WO2Cl + Cl", "log10 of a ceiling on the calculated channels' forward rate per second at 200, 300 and 400 °C": {"ωB97M-V": [-31.6, -23.5, -17.9], "PBE0-D3(BJ)": [-32.3, -24.1, -18.4], "r²SCAN-D4": [-33.5, -25.1, -19.2], "ωB97M(2)": [-32.5, -24.3, -18.6], "CCSD(T)": [-31.6, -23.5, -17.9]}}, "SiH3N(CH3)2": {"fastest_at_400_°C": "SiH3N(CH3)2 → SiHN(CH3)2 + H2", "log10 of the calculated channels' forward rate per second at 200, 300 and 400 °C": {"ωB97M-V": [-14.8, -9.8, -6.3], "PBE0-D3(BJ)": [-13.4, -8.7, -5.3], "r²SCAN-D4": [-12.9, -8.3, -4.9], "ωB97M(2)": [-15.8, -10.6, -7.0], "CCSD(T)": [-15.0, -10.0, -6.5]}}}}, "simulated_growth": {"about": "Simulated every 25 °C. Growth is the metal's atoms a nm² in the last cycle, and counts from 0.15. It's unlimited, as in chemical vapour deposition, if it's over 30 or if a dose of the precursor by itself still deposits over a quarter as much after 200 to 1,900 s of it, on the shared steps, which lack any traps or routes that this cycle's add. That deposit may then still be changing, by tenfold or more. What one reactant deposits otherwise is named at about that share, and etching is a net loss of the metal. Such rates assume an endless supply of gas. Self-limited growth needn't be saturated, since the cycle may clear the residues that stop a reactant by itself. A window is where growth is self-limited, the metal's share of the deposit is within 9 at.% of the film's, the precursor doesn't go on depositing with its residues, and no foreign solid is named. One is named only if it's favoured at the end of every dose (in unlimited growth, of the precursor's), among the elements and the incomplete set of compounds, nearly all binary, that were calculated. The face also has to hold over one atom a nm² of each of its foreign elements, even if only in whole ligands, so a solid may be favoured within a window too. Of several, the one that gains most for each of its atoms is named, though another may be more stable. All four functionals put every checked deposition from a halide, a carbonyl or RuO4 too far uphill, by about half of its enthalpy's mean size, so a lack of growth, or etching, may be false even where they agree.", "doubt": "SiO leaves as fast as its vapour pressure in the model allows at 550 to 650 °C in rev-vdW-DF2; 550 to 650 °C in optB88-vdW; 425 to 450 °C in RPBE. That rate is an upper bound, and the pressure can be several powers of ten off, so any etching, onset or end of growth there is unsure. In rev-vdW-DF2 WO2Cl2's dose is over 10,000 times its vapour pressure at 50 °C, so it would probably just condense there. The model doesn't let it, so any growth there may be false. Near or below the simulated amounts of O* and Si*, DFT's layers rebuild the face or react, so their saturation is unsure, and a real face may go on reacting.", "rev-vdW-DF2": {"outcomes": {"50 to 550 °C": "no growth of WSi2, with solid SiO2 favoured", "575 to 625 °C": "self-limited growth, with solid SiO2 favoured", "650 °C": "self-limited growth"}, "°C": [100, 150, 200, 250, 300, 350, 400], "W in a cycle": [0.005, 0, 0.0054, 0, 0, 0, 0], "Si in a cycle": [0, 0.012, 0.011, 0, 0, 0, 0], "W from the precursor alone": [0, 0, 0, 0, 0, 0, 0], "still_changing_in_the_last_cycle": "125, 175, 225 and 500 °C", "at_400_°C_where_the_cycles_give_no_growth": {"left_on_each_nm2": {"O*": 16, "Si*": 6.1, "SiO*": 3.4}, "most_limiting_step": "The face is still slowly filling with O, of which the doses remove less than they bring."}}, "r²SCAN+rVV10": {"outcomes": {"50 to 650 °C": "no growth of WSi2, with solid SiO2 favoured"}, "°C": [100, 150, 200, 250, 300, 350, 400], "W in a cycle": [0, 0, 0, 0, 0.024, 0, 0], "Si in a cycle": [0, 0, 0.02, 0, 0.048, 0, 0], "W from the precursor alone": [0, 0, 0.022, 0, 0, 0, 0], "still_changing_in_the_last_cycle": "175, 225 and 650 °C", "at_400_°C_where_the_cycles_give_no_growth": {"left_on_each_nm2": {"O*": 16, "SiO*": 4.9, "Si*": 2.5, "H*": 0.054}, "most_limiting_step": "The face is still slowly filling with O, of which the doses remove less than they bring."}}, "optB88-vdW": {"outcomes": {"50 to 550 °C": "no growth of WSi2, with solid SiO2 favoured", "575 to 650 °C": "self-limited growth, with solid SiO2 favoured"}, "°C": [100, 150, 200, 250, 300, 350, 400], "W in a cycle": [0.015, 0, 0, 0.011, 0, 0, 0], "Si in a cycle": [-0.0089, 0, 0.036, 0.021, 0, 0, 0], "W from the precursor alone": [0, 0.016, 0, 0, 0, 0, 0], "still_changing_in_the_last_cycle": "100, 150 and 275 °C", "earlier_cycles_that_did_grow_where_the_last_doesn't,_if_ten_or_more": {"175 °C": 11}, "at_400_°C_where_the_cycles_give_no_growth": {"left_on_each_nm2": {"O*": 15, "Si*": 10, "SiO*": 1.8, "H*": 0.057}, "most_limiting_step": "The face is still slowly filling with O, of which the doses remove less than they bring."}}, "RPBE": {"outcomes": {"50 to 425 °C": "no growth of WSi2, with solid SiO2 favoured", "450 to 650 °C": "self-limited growth, off the film's composition"}, "°C": [100, 150, 200, 250, 300, 350, 400], "W in a cycle": [0.0084, 0, 0, 0, 0.015, 0.0094, 0.023], "Si in a cycle": [0, -0.008, 0.0099, 0.038, 0.03, 0.019, 0.045], "W from the precursor alone": [0, 0.011, 0, 0, 0, 0, 0], "still_changing_in_the_last_cycle": "125 to 150 and 300 to 400 °C", "earlier_cycles_that_did_grow_where_the_last_doesn't,_if_ten_or_more": {"175 °C": 12}, "at_400_°C_where_the_cycles_give_no_growth": {"left_on_each_nm2": {"O*": 12, "SiO*": 1.6, "Si*": 0.69, "H*": 0.25}, "most_limiting_step": "SiO* → SiO(g), in the dose and purge of SiH3N(CH3)2. Its barrier on the bare face is 1.97 eV. Made ten times faster both ways, it raises the growth a few cycles later from 0.022 to 0.19, the most of 9 tried that pile up no residue. Over the last 20 of 200 more cycles the mean growth is 0.17 with that haste, and 0.021 without. The gas's vapour pressure may be what limits it."}}, "rev-vdW-DF2, if every adsorbate crowds every other": {"50 to 525 °C": "no growth of WSi2, with solid SiO2 favoured", "550 to 600 °C": "no growth of WSi2", "625 to 650 °C": "self-limited growth, with solid SiO2 favoured"}, "rev-vdW-DF2, if a metal atom can join or leave the film with one halogen, as at a kink": {"50 to 550 °C": "no growth of WSi2, with solid SiO2 favoured", "575 to 625 °C": "self-limited growth, with solid SiO2 favoured", "650 °C": "self-limited growth"}}, "one_simulated_cycle": {"about": "Cycle 100 of rev-vdW-DF2's simulation at 575 °C, on each nm². Only the largest amounts are given.", "doses": [{"dose": "WO2Cl2", "gases_given_off_less_taken_up": {"WO2Cl2(g)": -0.24, "SiCl2(g)": 0.24, "SiO(g)": 0.15}, "left_after_its_purge": {"O*": 14, "Si*": 4.2, "SiO*": 4.1}, "change_in_solids": {"WSi2(s)": 0.24}}, {"dose": "SiH3N(CH3)2", "gases_given_off_less_taken_up": {"H2(g)": 2.4, "SiH3N(CH3)2(g)": -1.2, "CH3NCH2(g)": 1.2, "SiO(g)": 0.32}, "left_after_its_purge": {"O*": 14, "Si*": 5.7, "SiO*": 3.5}, "change_in_solids": {}}]}, "simulated_window_up_to_400_°C": {"rev-vdW-DF2": "none", "r²SCAN+rVV10": "none", "optB88-vdW": "none", "RPBE": "none", "agreement": "No functional has one.", "rev-vdW-DF2, if every adsorbate crowds every other": "none", "rev-vdW-DF2, if a metal atom can join or leave the film with one halogen, as at a kink": "none"}}